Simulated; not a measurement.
{"reaction": "SeMe(NCO) → SeMe + NCO", "what": "Loss of NCO from (isocyanato)(methyl)selenium as a radical, in the gas", "ligands": {"Me": "methyl", "NCO": "isocyanato"}, "about": "Each species is calculated as one uncharged molecule in vacuum, in its lowest form found, whatever its form in a real solid, liquid or vapour. Molecules are chosen to fill series, and some have never been made.", "series": ["Loss of NCO from MMe(NCO) as a radical, in the gas", "Loss of X from SeMeX as a radical, in the gas", "Loss of NCO from Se(NCO)Z as a radical, in the gas"], "method": {"program": "The DFT code, in Gaussian basis sets, with all electrons and scalar relativity (X2C).", "structures": "Shapes, conformers and spins were searched with the learned potential OrbMol-v2. The lowest few of each spin were then relaxed in PBE0-D3(BJ), which also gave the harmonic vibrations. That used x2c-TZVPPall on C and H, and the energies' basis on other atoms.", "energies": "Single points on those structures, each with a search for lower electronic states, in x2c-TZVPPall (quadruple zeta from K on) with added diffuse functions, and with no counterpoise correction. Open shells are unrestricted, and so is a singlet where that lowers it. Each species has the spin that is lowest in ωB97M-V, which is the main method. ωB97M(2) is a double hybrid.", "CCSD(T)": "On restricted Hartree–Fock orbitals, in x2c-TZVPPall, plus MP2's change on going to x2c-QZVPPall with added diffuse functions. Hf to Hg instead have cc-pwCVTZ-PP and cc-pwCVQZ-PP, with core potentials. The valence is correlated, with any shells just under it, and the rest is frozen. It isn't extrapolated to a complete basis.", "thermal_terms": "An ideal gas at 1 bar, of rigid rotors with PBE0-D3(BJ)'s unscaled harmonic vibrations. The entropy of modes under about 100 cm⁻¹ is damped by Grimme's formula. Only one conformer counts, so entropies and free energies of floppy molecules are rough. All the methods share these terms, and the spin–orbit shift.", "charges_and_bond_orders": "Intrinsic charges and spin populations come from the DFT code's own form of intrinsic atomic orbitals, and bond orders are Wiberg–Mayer indices in similar orbitals.", "spin_orbit_coupling": "Only degenerate radicals' first-order lowering is counted, from their PBE0 orbitals, or for a free atom from the DFT code's built-in PBE atom."}, "check_against_measurements": "This reaction counts as unchecked, as the check had too few cases like it. On 36 measured main-group bond enthalpies (nearly all to H, halogens or alkyls, and none of them to Ga or In), ωB97M-V is off by a mean of 10 kJ/mol (3.1%), and passes the marks that were set beforehand.", "check_of_the_search": "Of 139 random reactions that were searched again, with 2.5 times the effort and other random starts, 0 of 263 species and 2 of 32 saddles came out over 4 kJ/mol lower. The largest fall in a barrier was 41 kJ/mol (13%). The reaction enthalpies moved by a mean of 0.1 kJ/mol (0.04%). That leaves out 1 whose repeat hadn't ended.", "products_less_reactants": {"enthalpy_at_298_K_kJ_per_mol": {"ωB97M-V": 249.9, "PBE0-D3(BJ)": 257.1, "r²SCAN-D4": 246.6, "ωB97M(2)": 261.3, "CCSD(T)": 251.2}, "agreement": "The 5 values agree on its sign. They span 15 kJ/mol, or 6% of ωB97M-V's.", "its_parts_kJ_per_mol": {"ωB97M-V electronic energy": 272.4, "spin–orbit shift": -10.9, "PBE0-D3(BJ) zero-point energy": -13.7, "heating to 298 K": 2.1}, "PBE0-D3(BJ)_entropy_at_298_K_J_per_mol_K": 147, "ωB97M-V_Gibbs_energy_at_1_bar_kJ_per_mol": {"298 K": 206, "500 K": 175, "700 K": 144}, "D3(BJ)_dispersion's_part_of_PBE0's_value_kJ_per_mol": 6.3}, "the_broken_bond_in_PBE0-D3(BJ)": {"ligand": "NCO", "distances_Å": {"Se–N": 1.837}, "bond_order": 0.85, "relaxed_force_constant_N_per_m": 281, "ligand's_intrinsic_charge_e": -0.36, "ligand's_Bader_charge_e": -0.52, "electronic_energy_to_part_the_unrelaxed_fragments_kJ_per_mol": 282, "their_relaxation_afterwards_kJ_per_mol": {"the rest": 0, "the ligand": -3}}, "ceilings_on_the_rate": {"method": "A rough ceiling, as no path was searched: the equilibrium constant, times the rate at which the two products would rejoin if every collision of hard spheres 5 Å across did so, and at most kT/h. A barrier to rejoining, a change of spin or the need to line up makes the real rate lower, perhaps by powers of ten. It's the forward rate alone, in the high-pressure limit, so a small molecule at a reactor's pressure can be far slower, and a surface far faster. The rates aren't checked against measurements, and an error of 10 kJ/mol changes one 8-fold at 300 °C. The methods share their entropies, whose error can be tenfold too, and isn't in the spread.", "200 °C": {"log10_of_the_rate_per_s": {"ωB97M-V": -9.9, "PBE0-D3(BJ)": -10.7, "r²SCAN-D4": -9.6, "ωB97M(2)": -11.2, "CCSD(T)": -10.1}, "spread_across_methods_in_powers_of_ten": 1.6, "in_ωB97M-V": {"set_by": "the products' parting", "ΔH_kJ_per_mol": 249, "log10_of_the_prefactor_of_exp(−ΔH/RT)_per_s": 17.6}}, "300 °C": {"log10_of_the_rate_per_s": {"ωB97M-V": -5.1, "PBE0-D3(BJ)": -5.8, "r²SCAN-D4": -4.8, "ωB97M(2)": -6.1, "CCSD(T)": -5.2}, "spread_across_methods_in_powers_of_ten": 1.3, "in_ωB97M-V": {"set_by": "the products' parting", "ΔH_kJ_per_mol": 249, "log10_of_the_prefactor_of_exp(−ΔH/RT)_per_s": 17.6}}, "400 °C": {"log10_of_the_rate_per_s": {"ωB97M-V": -1.7, "PBE0-D3(BJ)": -2.3, "r²SCAN-D4": -1.5, "ωB97M(2)": -2.6, "CCSD(T)": -1.8}, "spread_across_methods_in_powers_of_ten": 1.1, "in_ωB97M-V": {"set_by": "the products' parting", "ΔH_kJ_per_mol": 248, "log10_of_the_prefactor_of_exp(−ΔH/RT)_per_s": 17.6}}}, "species": [{"species": "SeMe(NCO)", "name": "(isocyanato)(methyl)selenium", "formula": "C2H3NOSe", "spin": "singlet", "starts_relaxed": {"by the learned potential": 24, "by DFT, until clearly higher": 4}, "in_PBE0-D3(BJ)": {"bonds_to_the_centre": [{"ligand": "Me", "count": 1, "distances_Å": {"Se–C": 1.927}, "bond_order": 1.02, "relaxed_force_constant_N_per_m": 268, "ligand's_intrinsic_charge_e": -0.04}, {"ligand": "NCO", "count": 1, "distances_Å": {"Se–N": 1.837}, "bond_order": 0.85, "relaxed_force_constant_N_per_m": 281, "ligand's_intrinsic_charge_e": -0.36}], "angles_degrees": {"C–Se–N": [95]}, "centre's_charge_e": {"intrinsic": 0.4, "Bader": 0.56}, "dipole_moment_D": 3.17, "highest_filled_level_eV": -6.46, "orbital_gap_eV": 5.01, "zero_point_energy_kJ_per_mol": 132.7, "entropy_at_298_K_J_per_mol_K": 339, "strongest_harmonic_infrared_bands_[cm⁻¹,km/mol]": [[508, 15], [589, 18], [689, 21], [1469, 17], [2343, 1444]], "atoms_Å": "Se 0.000 0.000 0.000; C -0.548 1.389 -1.218; H -1.631 1.388 -1.319; H -0.086 1.137 -2.173; H -0.183 2.352 -0.872; O -1.129 -0.018 3.697; C -0.985 0.284 2.580; N -0.903 0.687 1.446"}}, {"species": "SeMe", "name": "methylselenium", "formula": "CH3Se", "spin": "doublet", "⟨S²⟩_in_ωB97M-V": 0.753, "starts_relaxed": {"by the learned potential": 16, "by DFT, until clearly higher": 3}, "in_PBE0-D3(BJ)": {"bonds_to_the_centre": [{"ligand": "Me", "count": 1, "distances_Å": {"Se–C": 1.932}, "bond_order": 1.06, "relaxed_force_constant_N_per_m": 264, "ligand's_intrinsic_charge_e": -0.04}], "centre's_charge_e": {"intrinsic": 0.04, "Bader": 0.06}, "centre's_intrinsic_spin_population": 0.99, "dipole_moment_D": 1.49, "highest_filled_level_eV": -6.3, "orbital_gap_eV": 2.54, "zero_point_energy_kJ_per_mol": 92.3, "entropy_at_298_K_J_per_mol_K": 254, "strongest_harmonic_infrared_bands_[cm⁻¹,km/mol]": [[520, 29], [1366, 6], [1459, 12], [3056, 5], [3144, 7]], "atoms_Å": "Se 0.000 0.000 0.000; C -0.362 -0.458 -1.841; H -1.317 -0.046 -2.160; H 0.434 0.002 -2.432; H -0.327 -1.535 -1.984"}}, {"species": "NCO", "name": "the neutral radical of the isocyanato ligand", "formula": "CNO", "smiles": "[N]=C=O", "spin": "doublet", "⟨S²⟩_in_ωB97M-V": 0.764}], "run_times": ["search over shapes, conformers and spins, with the learned potential OrbMol-v2, 3 runs (3 to 8 atoms): 10 to 28 s each on 4 vCPUs (AMD EPYC).", "PBE0-D3(BJ) relaxations and vibrations, in the DFT code, 3 runs (3 to 8 atoms): 67 to 244 s each on 4 vCPUs (AMD EPYC, Intel Xeon).", "single points in four functionals, with PBE0's charges and bond orders, in the DFT code, 3 runs (3 to 8 atoms): 20 to 61 s each on 4 vCPUs (AMD EPYC).", "CCSD(T) in a triple-zeta basis, and MP2 in a quadruple-zeta one, in the DFT code (8 atoms): 34 s on 8 vCPUs (AMD EPYC).", "CCSD(T) in a triple-zeta basis, and MP2 in a quadruple-zeta one, in the DFT code, 2 runs (3 to 5 atoms): 20 to 53 s each on 4 vCPUs (AMD EPYC).", "PBE0-D3(BJ) single points of the two unrelaxed fragments, in the DFT code (5 atoms): 8 s on 4 vCPUs (AMD EPYC)."]}